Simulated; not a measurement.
{"property": "binding energies and charge levels of a defect pair", "host": "4H-SiC", "formula": "SiC", "space_group": "P6_3mc", "defect": "B on a site of C next to B on a site of Si", "symbol": "B_C–B_Si", "method": "The defects' values and the gaps are calculated by DFT, and not measured. The main ones are the hybrid HSE06's, with r²SCAN's beside them where those were obtained. The program is the DFT code, a plane-wave PAW code, at 420 eV, with one mean-value k-point in each supercell. In every functional the cell is held at r²SCAN's lattice, and the host's sites and the distances between them are r²SCAN's. At each charge r²SCAN relaxed many starts in the small cell (sites, bonds made or broken, spins and random moves), and the best of those in the main cell. HSE06 then relaxed the best few at the charges that might be stable, with further starts where a carrier might settle on one atom. In the main cell the lowest states' energies add r²SCAN's change from that k-point to a 2×2×2 mesh. Charged cells have Kumagai and Oba's correction (Phys. Rev. B 89, 195205), by our own code, with the static permittivity. Band edges are the perfect crystal's in the same functional, a hybrid's from a coarse mesh plus r²SCAN's change to a fine one, and they aren't shifted to the measured gap. As a check of the size, r²SCAN's lowest structures were relaxed again in the large cell. There is no spin–orbit coupling, dispersion term or vibrational energy. Each run's spin is collinear and fixed. Open shells with no net spin were tried only on dangling bonds in a covalent crystal, or where some moments had turned over by themselves. Holes on separate anions were mostly tried only with parallel spins, so their net spin is undecided.", "known_error": "Against 60 measured levels of pairs, most of them in Si and none a deep one in an oxide, this method's HSE06 missed by 0.09 eV on average and by at most 0.42, so close levels or spins may be in the wrong order, and 14 of the 60 came out metastable or at or beyond a band's edge. Against 18 measured binding energies HSE06 missed by 0.21 eV on average and by at most 0.74, nearly always binding too strongly. Other functionals' values weren't checked against measurements. Levels in wide-gap oxides and nitrides are probably less sure, since they move with the share of exact exchange. The large cell moved about 95% of r²SCAN's levels and bindings by 0.09 eV or less, though it tends to move a layered host's further. Searching 61 defects again, with three times the random moves, found a lower state in HSE06 for 5 of them, by 0.2 to 0.5 eV, and at 7 of 183 stable charges.", "definitions": "The two parts are nearest neighbours of their kinds of site, and an interstitial lies beside its partner or on an atom beside it. A binding energy is the separate parts' energy less the pair's, so it's positive where they attract. At a fixed charge the parts share it in the cheapest way that their counted states allow, which may leave a hole (h⁺) or an electron (e⁻) to the crystal. At a given Fermi level each has its own stable charge, and electrons come and go at that level. A neutral defect is the lowest of its neutral state and its charged ones with their carriers given to the crystal, at the band's edge or self-trapped. Each charge has the lowest sites, shape and spin that were found for it, so a level may join states on unlike sites. Levels are thermodynamic. Stable charges, structures and unlabelled values are HSE06's. A level at or just beyond an edge is of a localised state, and may lie inside the real gap, above all where HSE06's is too narrow. Another functional's values are for the same charges, from its own valence band, and may lie outside its own gap. They're left out where no such state was obtained in it, or its lowest isn't counted. A state isn't counted if a carrier has over 30% of its weight spread on the far half of the atoms, so shallow, hydrogen-like levels are missing, and such a donor or acceptor shows as charged across the gap. Nor is one in which the host breaks down at an extreme charge, by joining its anions with more holes than the parts bring or by further atoms leaving their sites, though most that have a milder charge's shape do count, as do most pairs with v_O at +2. Such states weren't searched in full. A state's energy is its cell's less the perfect cell's, with its electrons exchanged at the valence band's top and no reservoir for its atoms. Its nearest atoms are in Å from its middle. An atom's moment is the spin in its share of the cell, which can be a neighbour's dangling bond's. A small v is a vacancy.", "notes_with_values_in_HSE06_unless_they_name_another_method": [], "band_gap_eV": {"HSE06": 3.14, "r2SCAN": 2.6}, "binding_energies": {"at_fixed_charge": [{"reaction": "B_C(0) + B_Si(0) → B_C–B_Si(0)", "binding_eV": {"HSE06": 1.76}}, {"reaction": "B_C(0) + B_Si(-1) → B_C–B_Si(-1)", "binding_eV": {"HSE06": 0.64, "r2SCAN": 0.56, "r2SCAN_in_the_large_cell": 0.58}}, {"reaction": "B_C(-1) + B_Si(-1) → B_C–B_Si(-2)", "binding_eV": {"HSE06": -0.51, "r2SCAN": -0.5, "r2SCAN_in_the_large_cell": -0.5}}], "by_fermi_level_in_HSE06": [{"fermi_level": "the valence band's top", "reaction": "B_C(+1) + B_Si(0) + e⁻ → B_C–B_Si(0)", "binding_eV": {"HSE06": 1.67}}, {"fermi_level": "mid-gap", "reaction": "B_C(-1) + B_Si(-1) → B_C–B_Si(-1) + e⁻", "binding_eV": {"HSE06": -0.34}}, {"fermi_level": "the conduction band's bottom", "reaction": "B_C(-1) + B_Si(-1) → B_C–B_Si(-2)", "binding_eV": {"HSE06": -0.51}}], "between_neutral_defects_in_HSE06": {"binding_eV": {"HSE06": 1.76}, "with_their_carriers_in_the_crystal": []}, "further_apart_in_r2SCAN": {"charge": -2, "about": "Some pairings beyond nearest neighbours, on the nearest pair's kinds of site, each relaxed once at its spin, with no search. A negative energy means that it's bound more strongly.", "pairings": [{"sites_apart_Å": 3.61, "energy_above_the_nearest_pair_eV": {"r2SCAN": -0.1}}]}}, "stable_charges_in_HSE06": [0, -1, -2], "charge_transition_levels": [{"transition": "(0/-1)", "above_valence_band_eV": {"HSE06": 1.42, "r2SCAN": 0.98, "r2SCAN_in_the_large_cell": 0.97}, "below_conduction_band_in_HSE06_eV": 1.72}, {"transition": "(-1/-2)", "above_valence_band_eV": {"HSE06": 1.75, "r2SCAN": 1.41, "r2SCAN_in_the_large_cell": 1.39}, "below_conduction_band_in_HSE06_eV": 1.39}], "levels_at_or_just_beyond_an_edge_in_HSE06": [{"transition": "(+1/0)", "above_valence_band_eV": {"HSE06": -0.03, "r2SCAN": -0.17}, "below_conduction_band_in_HSE06_eV": 3.17}], "parts_alone": {"B_C": {"stable_charges_in_HSE06": [1, 0, -1], "charge_transition_levels": [{"transition": "(+1/0)", "above_valence_band_eV": {"HSE06": 0.09, "r2SCAN": -0.1, "r2SCAN_in_the_large_cell": -0.04}, "below_conduction_band_in_HSE06_eV": 3.05}, {"transition": "(0/-1)", "above_valence_band_eV": {"HSE06": 0.6, "r2SCAN": 0.34, "r2SCAN_in_the_large_cell": 0.31}, "below_conduction_band_in_HSE06_eV": 2.54}]}, "B_Si": {"stable_charges_in_HSE06": [0, -1], "charge_transition_levels": [{"transition": "(0/-1)", "above_valence_band_eV": {"HSE06": 0.29}, "below_conduction_band_in_HSE06_eV": 2.85}], "levels_at_or_just_beyond_an_edge_in_HSE06": [{"transition": "(+1/0)", "above_valence_band_eV": {"HSE06": -0.08}, "below_conduction_band_in_HSE06_eV": 3.22}]}}, "states": [{"method": "HSE06, with r²SCAN's change to the finer mesh in its energy", "charge": 4, "stable_for_fermi_levels_eV": null, "net_spin_μB": 0, "structure": "One B lies between the sites, with 3 C at 1.67 to 1.75 Å, 1 B at 1.77 Å and 3 Si at 2.16 to 2.23 Å. One B lies 0.53 Å from a 4-fold site of Si, with 3 C at 1.54 to 1.67 Å and 1 B at 1.77 Å. A 4-fold site of C is empty, 1.90 Å from the B and 2.39 Å from the B. Those two atoms are 1.77 Å apart.", "energy_eV": {"HSE06": 579.541}, "of_which_Kumagai_Oba_correction_eV": 2.259}, {"method": "HSE06, with r²SCAN's change to the finer mesh in its energy", "charge": 3, "stable_for_fermi_levels_eV": null, "net_spin_μB": 1, "structure": "One B lies 0.44 Å from a 4-fold site of Si, with 3 C at 1.61 to 1.69 Å. One B lies between the sites, with 2 C at 1.66 to 1.80 Å and 3 Si at 2.04 to 2.29 Å. A 4-fold site of C is empty, 2.31 Å from the B and 1.52 Å from the B. Those two atoms are 2.20 Å apart. Its largest moments, in μB, are 0.39 on B.", "energy_eV": {"HSE06": 579.746}, "of_which_Kumagai_Oba_correction_eV": 1.216}, {"method": "HSE06, with r²SCAN's change to the finer mesh in its energy", "charge": 2, "stable_for_fermi_levels_eV": null, "net_spin_μB": 0, "structure": "One B lies 0.48 Å from a 4-fold site of Si, with 1 B at 1.60 Å and 2 C at 1.61 Å. One B lies between the sites, with 1 B at 1.60 Å, 1 C at 1.68 Å and 1 Si at 2.02 Å. A 4-fold site of C is empty, 2.17 Å from the B and 1.20 Å from the B. Those two atoms are 1.60 Å apart.", "energy_eV": {"HSE06": 579.468}, "of_which_Kumagai_Oba_correction_eV": 0.502}, {"method": "HSE06, with r²SCAN's change to the finer mesh in its energy", "charge": 1, "stable_for_fermi_levels_eV": null, "net_spin_μB": 1, "structure": "One B lies 0.44 Å from a 4-fold site of Si, with 3 C at 1.63 to 1.64 Å. One B lies on a 4-fold site of C, with 3 Si at 1.94 to 2.02 Å and 1 B at 2.50 Å. Those two atoms are 2.50 Å apart. Its largest moments, in μB, are 0.30 on B.", "energy_eV": {"HSE06": 579.252}, "of_which_Kumagai_Oba_correction_eV": 0.084}, {"method": "HSE06, with r²SCAN's change to the finer mesh in its energy", "charge": 0, "stable_for_fermi_levels_eV": [0.0, 1.42], "net_spin_μB": 0, "structure": "One B lies on a 4-fold site of C, with 3 Si at 1.93 Å. One B lies 0.44 Å from a 4-fold site of Si, with 3 C at 1.63 to 1.64 Å. Those two atoms are 2.54 Å apart.", "energy_eV": {"HSE06": 579.217}, "of_which_Kumagai_Oba_correction_eV": 0, "nearest_atoms": ["B 0.00 -1.20 -0.42", "B 0.00 1.20 0.42", "C -1.41 1.60 -0.30", "C 1.41 1.61 -0.30", "C 0.00 0.83 2.02", "Si -1.63 -1.90 0.32", "Si 0.00 -0.98 -2.34", "Si 1.63 -1.90 0.33"], "next_state_found": {"method": "HSE06, with r²SCAN's change to the finer mesh in its energy", "higher_by_eV": {"HSE06": 0.08}, "net_spin_μB": 0, "structure": "One B lies 0.45 Å from a 4-fold site of Si, with 3 C at 1.63 to 1.64 Å. One B lies on a 4-fold site of C, with 3 Si at 1.93 to 1.94 Å and 1 B at 2.49 Å. Those two atoms are 2.49 Å apart."}}, {"method": "HSE06, with r²SCAN's change to the finer mesh in its energy", "charge": -1, "stable_for_fermi_levels_eV": [1.42, 1.75], "net_spin_μB": 1, "structure": "One B lies on a 4-fold site of C, with 3 Si at 1.93 to 1.94 Å and 1 B at 2.05 Å. One B lies on a 4-fold site of Si, with 3 C at 1.69 to 1.70 Å and 1 B at 2.05 Å. Those two atoms are 2.05 Å apart. Its largest moments, in μB, are 0.37 on B and 0.22 on B.", "energy_eV": {"HSE06": 580.636}, "of_which_Kumagai_Oba_correction_eV": 0.235, "nearest_atoms": ["B 0.00 -0.97 -0.34", "B 0.00 0.97 0.34", "C 1.43 1.58 -0.32", "C -1.43 1.58 -0.32", "C 0.00 0.77 2.03", "Si -1.57 -1.90 0.28", "Si 0.00 -1.01 -2.28", "Si 1.57 -1.90 0.29"], "next_state_found": {"method": "HSE06, with r²SCAN's change to the finer mesh in its energy", "higher_by_eV": {"HSE06": 0.07}, "net_spin_μB": 1, "structure": "One B lies on a 4-fold site of Si, with 3 C at 1.69 Å and 1 B at 2.05 Å. One B lies on a 4-fold site of C, with 3 Si at 1.93 to 1.95 Å and 1 B at 2.05 Å. Those two atoms are 2.05 Å apart. Its largest moments, in μB, are 0.38 on B and 0.22 on B."}}, {"method": "HSE06, with r²SCAN's change to the finer mesh in its energy", "charge": -2, "stable_for_fermi_levels_eV": [1.75, 3.14], "net_spin_μB": 0, "structure": "One B lies on a 4-fold site of C, with 1 B at 1.77 Å and 3 Si at 1.93 Å. One B lies on a 4-fold site of Si, with 1 B at 1.77 Å and 3 C at 1.77 to 1.78 Å. Those two atoms are 1.77 Å apart.", "energy_eV": {"HSE06": 582.381}, "of_which_Kumagai_Oba_correction_eV": 0.814, "nearest_atoms": ["B 0.00 -0.84 -0.29", "B 0.00 0.84 0.29", "C -1.45 1.64 -0.31", "C 1.45 1.64 -0.31", "C 0.00 0.80 2.08", "Si 1.53 -1.86 0.27", "Si -1.53 -1.86 0.27", "Si 0.00 -0.98 -2.21"], "next_state_found": {"method": "HSE06, with r²SCAN's change to the finer mesh in its energy", "higher_by_eV": {"HSE06": 0.07}, "net_spin_μB": 0, "structure": "One B lies on a 4-fold site of C, with 1 B at 1.77 Å and 3 Si at 1.92 Å. One B lies on a 4-fold site of Si, with 1 B at 1.77 Å and 3 C at 1.77 Å. Those two atoms are 1.77 Å apart."}}], "search": {"charges_tried": [-4, -3, -2, -1, 0, 1, 2, 3, 4, 5, 6], "r2SCAN_relaxations_in_the_small_cell": 502, "r2SCAN_relaxations_in_the_main_cell": 54, "HSE06_relaxations": 29}, "host_crystal": {"lattice": "relaxed in r²SCAN", "primitive_cell_Å": ["3.0775 0.0000 0.0000", "-1.5388 2.6652 0.0000", "0.0000 0.0000 10.0765"], "atoms_Å": ["Si 0.0000 0.0000 10.0762", "Si 0.0000 0.0000 5.0380", "Si 0.0000 1.7768 2.5194", "Si 1.5388 0.8884 7.5577", "C 0.0000 0.0000 1.8885", "C 0.0000 0.0000 6.9268", "C 0.0000 1.7768 4.4143", "C 1.5388 0.8884 9.4526"], "static_permittivity_in_r2SCAN_xx_yy_zz": [9.7, 9.7, 10.4], "supercells": {"small": {"atoms": 96, "nearest_image_Å": 10.7}, "main": {"atoms": 160, "nearest_image_Å": 12.3, "matrix": [[0, 4, 0], [2, -1, -1], [-5, -2, 0]], "k_point": [0.188, 0.145, 0.25]}, "large": {"atoms": 320, "nearest_image_Å": 15.9}}}, "run_times": ["search of many r²SCAN relaxations, four at a time, in the small cell, 15 runs (96 atoms): 277 to 2,239 s each on 16 vCPUs (AMD EPYC, Intel Xeon).", "r²SCAN relaxation, in the main cell, 56 runs: 25 to 213 s each on 8 vCPUs (AMD EPYC, Intel Xeon).", "HSE06 band edges, in the primitive cell (8 atoms): 8 s on 32 vCPUs (AMD EPYC).", "r²SCAN band edges, in the primitive cell, 2 runs (8 atoms): 6 to 10 s each on 32 vCPUs (AMD EPYC).", "HSE06 relaxation, in the main cell, 30 runs: 5 to 13 s each on one H100.", "r²SCAN single point, in the main cell on 2×2×2 k-points, 46 runs: 23 to 106 s each on 16 vCPUs (AMD EPYC, Intel Xeon).", "r²SCAN single point, in the main cell, 20 runs: 19 to 44 s each on 8 vCPUs (AMD EPYC, Intel Xeon).", "r²SCAN relaxation, in the large cell: 31 s on 32 vCPUs (AMD EPYC).", "r²SCAN relaxation, in the large cell, 5 runs: 4 to 7 s each on one H100."]}